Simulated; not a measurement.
{"formula": "Ca7Ni4Sn13", "space_group": "P4/m", "property": "surface energy and work function", "of": {"face": "(1 0 0)", "terminations": ["Ca, with Ca at 0.10 Å and Sn at 0.61 Å beneath it as cut", "Sn, with CaSn at 0.21 Å beneath it as cut"]}, "method": {"name": "r²SCAN on a slab", "program": "dft", "known_error": "In our r²SCAN tests, work functions were 0.2 eV too low on average and up to 0.7 (37 faces of 16 crystals), and five elements' mean surface energies within 21% of measurement; compounds' are untested."}, "notes": ["The slab has no spin, so any moment that Ni would take up at the face is left out.", "The surface stress is rough: in our test on one face of a metal, it went from 0.8 to 1.9 N/m with the mesh and the thickness.", "The cut breaks 21.4 Ca–Sn (3.18 to 3.57 Å), 3.9 Ca–Ca (3.72 Å), 3.9 Ca–Ni (3.67 Å), 3.9 Sn–Sn (2.87 to 3.22 Å) and 1.9 Ni–Sn (2.54 Å) bonds per nm², for the two new faces together.", "The slab's two sides differ, so its energy and stress are their means, and any pair of numbers is in the order of the terminations.", "The slab is bare and stoichiometric. A learned potential (PET-OMat) chose its cut and starting positions, from which r²SCAN relaxed it, with its middle held. A reconstruction may have been missed, and no other thickness was tried.", "The values leave out spin–orbit coupling."], "values": {"mean_surface_energy_J_per_m2": 0.8, "work_function_eV": [2.91, 4.36], "mean_tensile_surface_stress_averaged_over_directions_N_per_m": 0.8, "outer_atoms_move_out_from_slab_middle_A": [{"Ca": -0.15}, {"Sn": 0.12}]}, "structure": {"cell": {"a": 11.209, "c": 4.586}, "sites": [["Ca", "1a", 0, 0, 0], ["Ca", "2f", 0, 0.5, 0.5], ["Ca", "4k", 0.3299, 0.3386, 0.5], ["Ni", "4j", 0.1194, 0.7255, 0], ["Sn", "1c", 0.5, 0.5, 0], ["Sn", "4j", 0.1104, 0.2844, 0], ["Sn", "4j", 0.2134, 0.5192, 0], ["Sn", "4k", 0.076, 0.8091, 0.5]], "relaxed_in": "r²SCAN", "starting_structure": "a measured one from the Crystallography Open Database", "slab": {"atoms": 24, "thickness_A": 11.2, "surface_cell": {"a": 4.59, "b": 11.21, "gamma": 90.0}}}, "ground_state": {"method": "r²SCAN", "program": "dft", "energy_above_hull_meV_per_atom": 1, "magnetic_order": "none"}, "notes_on_the_results": {"notes": ["Another cut of this face gives 0.81 J/m², as the mean of its two sides.", "Another cut of this face gives 0.82 J/m²."]}, "run_times": {"this_property": ["The learned potential PET-OMat, first guess at the structure, which DFT may not use (24 atoms): 12 s on 4 vCPUs (AMD EPYC).", "The learned potential PET-OMat, screening and relaxations of candidate slabs, 3 runs (at most 112 atoms): from 2.1 min (1 face) to 5.9 min (13 faces) on 16 vCPUs (AMD EPYC), summing to 11 min.", "r²SCAN relaxation in a fixed cell, 6 runs (cell with vacuum): from 61 s (24 atoms, 32 k-points, 5 steps) to 4.5 min (96 atoms, 9 k-points, 6 steps) on 16 vCPUs (AMD EPYC), summing to 19 min.", "r²SCAN single point, 11 runs: from 55 s (24 atoms, 60 k-points, cell with vacuum) to 4.2 min (96 atoms, 20 k-points, cell with vacuum) on 16 vCPUs (AMD EPYC), summing to 24 min.", "Together these used 14 vCPU-hours.", "These runs were for 6 cuts of its faces together."]}}